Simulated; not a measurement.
{"formula": "LaEuAu2", "space_group": "P2_1/m", "property": "orbital make-up of the electronic states", "method": {"name": "r²SCAN, with Löwdin's projections of the states", "program": "our DFT code", "known_error": "In our tests on 61 crystals, our DFT code and VASP agreed within 0.05 eV on a centre and 1 point on a share nine times in ten, but another choice of orbitals often changes a share by 10 to 60% of itself, and typically moves a centre by 0.1 eV, or by 0.3 for an early metal's d and 0.7 for a metal's p."}, "notes": ["Our DFT code projects the states on free atoms' orbitals, made orthogonal by Löwdin's method, and our own script averages over energy, so counts and shares are approximate.", "A shell's centre is the mean energy of the middle 80% of its filled states, over all its element's atoms, and its marks are the means around their 10% and 90% points. Its count includes its share of the bonds, so a formally empty shell has one too.", "Energies are from the Fermi level, and states are counted down to −12 eV, or −17 for La 5d and Eu 5d. A shell may have gaps between its marks, so its centre is a mean and needn't be a level. Weight in a distant band can pull a mark far out, and the centre too.", "Densities of states are of both spins, and are converged to about 5%, except beside narrow peaks and in dips. Those at the Fermi level are averaged over about 0.1 eV, so beside a steep edge they take in its tail.", "The rest of the states lies in shells that aren't named, such as most elements' outer s, or in no orbital, as between the atoms. Most metals' empty p shells aren't projected on, so their neighbours' counts and shares take in part of that weight.", "The d shells of La and Eu are wide enough to take in part of the neighbours' states, so their weight in the filled states and at the Fermi level can be too high.", "The f shell of La is empty in the free atom, so its count is mixed in from other states, and its weight in the filled states and at the Fermi level depends much on the projection.", "These states are calculated without spin–orbit coupling, which would split Au 5d and Eu 4f.", "The remaining notes are on the crystal's structure and ground state.", "r²SCAN puts Eu's filled 4f levels too high, which narrows the gap of a compound of divalent Eu or closes it, and its volume can be 5% too small.", "r²SCAN can choose the wrong magnetic order in a metal."], "caution": "The crystal's structure or ground state is in some doubt; see the notes after the results.", "values": {"filled_shells": {"La 5d": {"electrons_per_atom": 2.2, "centre_eV": -2.28, "lower_mark_eV": -5.6, "upper_mark_eV": -0.2}, "La 4f": {"electrons_per_atom": 0.2, "centre_eV": -2.51, "lower_mark_eV": -5.4, "upper_mark_eV": -0.2}, "Eu 5d": {"electrons_per_atom": 1.6, "centre_eV": -2.59, "lower_mark_eV": -5.6, "upper_mark_eV": -0.3}, "Eu 4f": {"electrons_per_atom": 6.9, "centre_eV": -0.42, "lower_mark_eV": -0.5, "upper_mark_eV": -0.3}, "Au 5d": {"electrons_per_atom": 9.6, "centre_eV": -4.96, "lower_mark_eV": -5.7, "upper_mark_eV": -4.2}}, "states_at_the_fermi_level_per_eV_per_atom": 0.8, "mean_states_per_eV_per_atom_in_ranges_from_the_fermi_level": {"−1.5 to 0 eV": 1.63, "−0.3 to 0 eV": 0.94, "0 to 0.3 eV": 0.82, "0 to 1.5 eV": 1.02}, "shares_at_the_fermi_level_percent": {"La 5d": 38, "Eu 5d": 22, "Eu 4f": 13, "La 4f": 4, "Au 5d": 3, "the rest": 21}, "states_at_the_fermi_level_per_eV_per_atom_of_its_element": {"La 5d": 1.2, "La 4f": 0.11, "Eu 5d": 0.71, "Eu 4f": 0.4, "Au 5d": 0.049}}, "structure": {"cell": {"a": 5.922, "b": 4.822, "c": 7.665, "beta": 91.46}, "sites": [["La", "2e", 0.1454, 0.25, 0.314], ["Eu", "2e", 0.3562, 0.25, 0.8144], ["Au", "2e", 0.654, 0.25, 0.4637], ["Au", "2e", 0.8553, 0.25, 0.9581]], "relaxed_in": "r²SCAN", "starting_structure": "a calculated one from the Open Quantum Materials Database"}, "ground_state": {"method": "r²SCAN", "program": "our DFT code", "energy_above_hull_meV_per_atom": 3, "magnetic_order": "antiferromagnetic", "kind_of_order_is_decided_in_this_method": false}, "notes_on_the_results": {"notes": ["Within 1.5 eV of the Fermi level the density of states, per eV and atom and averaged over about 0.1 eV, is highest (7.68) at −0.40 eV. It stays above half of that from −0.53 to −0.33 eV. Within 1.5 eV of the Fermi level it is lowest (0.24) at −1.40 eV.", "The remaining notes are on the crystal's structure and ground state.", "Learned potentials relaxed some other structures of this formula and put them higher, and DFT didn't calculate them, so one may still be lower.", "The magnetic order is undecided, since the lowest states are too close to rank with confidence."]}, "run_times": {"this_property": ["Our DFT code, r²SCAN single point with density of states (16 atoms, 144 k-points, 770-point k-mesh for the density of states, spin-polarised): 8.0 min on 16 vCPUs (Intel Xeon)."]}}